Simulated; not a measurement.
{"formula": "Mg2CuSn", "space_group": "P2_1/m", "property": "Mössbauer parameters", "of": {"nucleus": "119Sn"}, "method": {"name": "r²SCAN", "program": "dft", "known_error": "In our tests its isomer shifts missed 27 measured ones by 0.12 mm/s on average, and its splittings were typically a quarter off, and too large for tin(II)."}, "notes": ["The parameters are for atoms at rest. Velocities are for the γ ray of 23.87 keV. The splitting has the sign of eQVzz, for the excited level's tabulated quadrupole moment Q of −132 mb (Stone, IAEA, INDC(NDS)-0833, 2021).", "The isomer shift is against CaSnO₃ or SnO₂, from the density at the nucleus by a straight line that is fitted to the measured shifts of 27 sites. How well it ranks similar crystals hasn't been tested.", "Spin–orbit coupling is left out, which can move the gradients at and beside Sn. In our tests it moved some heavy elements' by next to nothing, and Bi's in Bi₂Se₃ by over half."], "structure": {"cell": {"a": 5.611, "b": 4.368, "c": 6.906, "beta": 112.46}, "sites": [["Mg", "2e", 0.1335, 0.25, 0.4208], ["Mg", "2e", 0.248, 0.25, 0.911], ["Cu", "2e", 0.6178, 0.25, 0.3239], ["Sn", "2e", 0.6791, 0.25, 0.7691]], "relaxed_in": "r²SCAN", "starting_structure": "a calculated one from the Alexandria database"}, "values": {"sites": {"Sn": {"isomer_shift_mm_per_s": 1.97, "quadrupole_splitting_mm_per_s": -0.99, "Vzz_1e21_V_per_m2": 11.5, "asymmetry": 0.51, "Vzz_axis": "towards a neighbouring Cu"}}}, "ground_state": {"method": "r²SCAN", "program": "dft", "energy_above_hull_meV_per_atom": 114, "magnetic_order": "none"}, "notes_on_the_results": {"notes": ["By Löwdin's projections, Sn's valence shell holds 1.73 s and 4.03 p electrons, of which the p orbital along the axis of Vzz holds 1.28 electrons, and the two across it 1.38 each on average. These counts move charge from anions to cations, so they compare only between sites with like neighbours, and to about 0.03 electron. In our tests an imbalance of under 0.2 electron followed the gradient poorly. In a few test crystals an s electron was worth about +3.6 mm/s of shift, and a p electron −0.4."]}, "run_times": {"this_property": ["r²SCAN single point with electric field gradients, 2 runs (8 atoms): 13 s (1,188 k-points) and 30 s (2,592 k-points) on 16 vCPUs (AMD EPYC).", "r²SCAN single point (8 atoms, 560 k-points): 12 s on 16 vCPUs (AMD EPYC).", "Together these used 15 vCPU-minutes."]}}